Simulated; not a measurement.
{"formula": "Ca2CoScO6", "space_group": "P2_1/c", "property": "Bader charges", "method": {"name": "r²SCAN+U (U = 2.3 eV on Co), with Bader's analysis of the density", "program": "our DFT code", "known_error": "In our tests on over 100 crystals, our DFT code's and VASP's mean charges of an element differed by 0.01 e in the median, and by about 0.3 e at most, in perchlorates, where our DFT code's match a calculation with all the electrons."}, "notes": ["A Bader charge is not an oxidation state: in a salt it's usually smaller, and in an alloy it also counts how the atoms share the space.", "Our own script averages the atoms' charges, and gives any maximum of the density on a bond between two like atoms of a non-metal or metalloid to those atoms.", "The remaining notes are on the crystal's structure and ground state.", "In our tests on oxides, the gap in r²SCAN with a U missed measured ones by 0.5 eV on average, and was about as often too wide as too narrow.", "r²SCAN+U can choose the wrong magnetic order, or give one to a crystal that really has none."], "structure": {"cell": {"a": 5.34, "b": 5.452, "c": 9.305, "beta": 124.66}, "sites": [["Ca", "4e", 0.2393, 0.0473, 0.75], ["Co", "2a", 0, 0, 0], ["Sc", "2d", 0.5, 0, 0.5], ["O", "4e", 0.1482, 0.222, 0.4586], ["O", "4e", 0.2379, 0.6946, 0.4601], ["O", "4e", 0.3148, 0.0207, 0.2371]], "relaxed_in": "r²SCAN+U (U = 2.3 eV on Co)", "starting_structure": "a calculated one from the Alexandria database"}, "values": {"mean_charges_e": {"Ca": 1.6, "Co": 1.83, "Sc": 2.05, "O": -1.18}, "mean_basin_volumes_Å3": {"Ca": 11.3, "Co": 6.3, "Sc": 8.0, "O": 12.4}}, "ground_state": {"method": "r²SCAN+U", "program": "our DFT code", "energy_above_hull_meV_per_atom": 99, "magnetic_order": "antiferromagnetic"}, "run_times": {"this_property": ["Our DFT code, r²SCAN+U single point with Bader charges (40 atoms, 96 k-points, spin-polarised): 3.0 min on 16 vCPUs (AMD EPYC)."]}}